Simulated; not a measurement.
{"formula": "LiAmTi2O6", "space_group": "Pmc2_1", "property": "band gap", "method": {"name": "HSE06, without phonons or spin–orbit coupling", "program": "our DFT code", "known_error": "We have no test on such magnets, and in our tests on four magnetic dioxides of actinides HSE06 missed the measured gap by 0.3 eV on average."}, "notes": ["With americium this gap may depend on the code: in our one test, of its diiodide, VASP's was 0.4 eV narrower than our DFT code's.", "Spin–orbit coupling, which is left out, splits a partly filled f shell, and may change this gap markedly.", "Coordinates of k are in the reciprocal axes of the conventional cell.", "The remaining notes are on the crystal's structure and ground state.", "Nearly all the compounds of Am from which the hull is built are copies of like elements' compounds, so a missing competing phase is likelier than usual.", "A partly filled 5f shell has several states in r²SCAN, and a calculation can end in one that is up to 0.1 eV per atom above the lowest, with another gap and another ranking of the magnetic orders. In our tests against measurement, r²SCAN bound trivalent americium too weakly, by about 0.8 eV for each Am atom, and tetravalent by 0.4. So it can make americium divalent where it really isn't.", "The ground state's moments on americium are the spins alone, without the orbital moments that spin–orbit coupling brings. In trivalent americium, the usual kind, the orbital moment cancels the spin, so americium may really have no moment.", "r²SCAN puts the filled 5f levels of americium too high and the empty ones too low, so the real gap may be much wider than r²SCAN's, as it was by 1.5 to 2 eV in our tests of three dioxides.", "r²SCAN can choose the wrong magnetic order, or give one to a crystal that really has none."], "values": {"band_gap_eV": 3.21, "gap_type": "direct", "valence_top_at": "Γ", "conduction_bottom_at": "Γ", "least_direct_gap_eV": 3.21, "band_gap_with_spin_orbit_eV": null}, "structure": {"cell": {"a": 7.623, "b": 5.313, "c": 5.499}, "sites": [["Li", "2a", 0, 0.2095, 0], ["Am", "2b", 0.5, 0.2383, 0.0781], ["Ti", "4c", 0.2342, 0.2617, 0.5981], ["O", "2a", 0, 0.1549, 0.6257], ["O", "2b", 0.5, 0.3268, 0.6409], ["O", "4c", 0.2155, 0.438, 0.936], ["O", "4c", 0.2971, 0.0433, 0.3442]], "relaxed_in": "r²SCAN", "starting_structure": "a guess, made by putting other elements into another crystal's structure, with its cell estimated from like compounds, by learned potentials and a fit to DFT's volumes"}, "ground_state": {"method": "r²SCAN", "program": "our DFT code", "energy_above_hull_meV_per_atom": 15, "band_gap_eV": 0.67, "band_gap_with_spin_orbit_eV": 0.49, "magnetic_order": "antiferromagnetic"}, "notes_on_the_results": {"notes": ["The valence bands are as high at a point near k = (0.5, 0.08, 0.16), to within 0.01 eV.", "HSE06 with spin–orbit coupling isn't set up here for magnets. The change that the coupling makes in r²SCAN would leave a gap of 3.03 eV, but what it does to this partly filled shell there needn't hold in HSE06."]}, "run_times": {"this_property": ["Our DFT code, HSE06 single point with band energies, 2 runs (20 atoms, 32 k-points, bands at 2 k-points, spin-polarised): 1.9 to 2.9 min each on 16 vCPUs (AMD EPYC).", "Our DFT code, PBEsol+U single point, 2 runs (20 atoms, 18 k-points, spin-polarised): 33 to 62 s each on 4 vCPUs (Intel Xeon).", "Our DFT code, PBEsol+U search for the lowest filling of the orbitals (20 atoms, 18 k-points, spin-polarised, light settings): 2.3 min on 4 vCPUs (Intel Xeon).", "Together these used 92 vCPU-minutes."]}}